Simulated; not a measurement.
{"formula": "TlBa2ReO6", "space_group": "R-3", "property": "relaxed structure and formation energy", "method": {"name": "r²SCAN", "program": "our DFT code", "known_error": "On oxides and halides in our tests, it missed measured formation enthalpies by 0.07 eV per atom and volumes by 1% on average. Its competing phases and elements may have used any of our builds. Put on one zero, their energies agreed within 0.13 meV per atom in nine of ten, but about one magnetic run in fifty ended in another state."}, "notes": ["A learned potential took the relaxation's first steps, and DFT finished it. No distortion of lower symmetry was looked for, except any that an order of spins or orbitals brings, so the crystal may be unstable against one.", "The values with spin–orbit coupling rest on a further run, with no atom moved. All the others leave it out. In our tests on six compounds, our DFT code and VASP differed by 0.01 eV per atom on average in the coupling's effect on the formation energy.", "The hull is built from a list of measured and predicted phases of these elements, in the same method. Most of those were relaxed by a learned potential and then loosely by DFT, which in a few left the potential's cell as it was.", "In our tests the cohesive energies of 22 transition metals missed by 0.4 eV per atom on average, and a compound carries its elements' errors in proportion.", "Without spin–orbit coupling, which lowers free atoms of Tl, Pb, Bi and Po, the cohesive energy is too high.", "Through its 6 O, Tl shares faces with 2 Ba, edges with 6 Ba, and corners with 6 Re. Through its 9 O, Ba shares faces with 1 Tl and 1 Re, edges with 3 Tl, 6 Ba and 3 Re, and corners with 6 Ba. Through its 6 O, Re shares faces with 2 Ba, edges with 6 Ba, and corners with 6 Tl.", "Our list of phases has no other structure of this formula, so none was compared.", "The gap in r²SCAN is typically 20 to 30% too narrow, by our tests.", "With spin–orbit coupling a gap in r²SCAN is usually too narrow, so it needn't be nearer the real one than the gap without."], "structure": {"cell": {"a": 6.39, "c": 14.371}, "sites": [["Tl", "3a", 0, 0, 0], ["Ba", "6c", 0, 0, 0.2567], ["Re", "3b", 0, 0, 0.5], ["O", "18f", 0.0331, 0.2546, 0.576]], "relaxed_in": "r²SCAN", "before_relaxation": {"source": "a calculated one from the Alexandria database", "space_group": "R-3", "cell": {"a": 6.476, "c": 14.629}, "sites": [["Tl", "3a", 0, 0, 0], ["Ba", "6c", 0, 0, 0.2591], ["Re", "3b", 0, 0, 0.5], ["O", "18f", 0.0315, 0.2543, 0.5759]]}}, "values": {"formation_energy_eV_per_atom": -2.242, "energy_above_hull_meV_per_atom": 28, "cohesive_energy_eV_per_atom": 5.32, "band_gap_eV": 1.67, "gap_is_direct": true, "least_direct_gap_eV": 1.67, "density_g_per_cm3": 7.46, "volume_Å3_per_atom": 16.94, "magnetic_order": "none", "formation_energy_with_spin_orbit_eV_per_atom": -2.22, "band_gap_with_spin_orbit_eV": 1.55, "least_direct_gap_with_spin_orbit_eV": 1.55, "dimensions_of_bonding": 3, "is_polar": false, "nearest_neighbours_Å": {"Re–O": 1.88, "Ba–O": 2.64, "Tl–O": 2.69}, "neighbours": {"Tl": "6 O at 2.69 Å [TlO₆ octahedron, angles 81 to 99°]", "Ba": "9 O (3 at 2.64, 3 at 2.85 and 3 at 3.36 Å) [3 more O at 3.83 Å]", "Re": "6 O at 1.88 Å [ReO₆ octahedron]", "O": "1 Re at 1.88 Å, 3 Ba (1 at 2.64, 1 at 2.85 and 1 at 3.36 Å) and 1 Tl at 2.69 Å"}, "shortest_distances_of_other_pairs_Å": {"Ba–Re": 3.5, "Tl–Ba": 3.69}, "lowest_mixture_of_other_formulas": [{"formula": "Ba16Re6O37", "space_group": "C2/m", "share_of_atoms": 0.738, "formation_energy_eV_per_atom": -2.635, "structure_is_from": "the Materials Project"}, {"formula": "Tl3ReO5", "space_group": "P3_1", "share_of_atoms": 0.225, "formation_energy_eV_per_atom": -1.343, "structure_is_by_analogy": true}, {"formula": "Tl2O", "space_group": "R-3m", "share_of_atoms": 0.037, "formation_energy_eV_per_atom": -0.664, "structure_is_from": "the Materials Project"}], "energy_above_that_mixture_meV_per_atom": 28}, "notes_on_the_results": {"notes": ["The formation energy is relative to hcp Tl, bcc Ba, hcp Re and O₂ molecules.", "No moments survive from a start with parallel spins.", "The band gap is direct, at the zone-boundary point k = (0.5, 0, 0.5). Here k is in the reciprocal axes of the conventional cell."]}, "run_times": {"relaxation_and_ground_state": ["The learned potential PET-MAD, first guess at the structure, which DFT may not use (10 atoms): 9 s on 4 vCPUs (Intel Xeon).", "Our DFT code, r²SCAN single point, 3 runs (10 atoms): from 4 s (50 k-points) to 12 s (6×6×6 k-mesh) on 4 vCPUs (Intel Xeon), summing to 25 s.", "Our DFT code, r²SCAN relaxation (10 atoms, 4×4×4 k-mesh, 5 steps): 8 s on 4 vCPUs (Intel Xeon).", "Our DFT code, r²SCAN single point with band energies, 2 runs (10 atoms, 4×4×4 k-mesh): 9 s (bands at 34 k-points) and 16 s (bands at 80 k-points) on 4 vCPUs (Intel Xeon).", "Our DFT code, r²SCAN+SOC single point with band energies (10 atoms, 50 k-points, bands at 7 k-points): 10 s on 4 vCPUs (Intel Xeon).", "Our DFT code, r²SCAN+SOC single point with band energies (10 atoms, 50 k-points, with a search for the band edges over many further k-points): 5 s on 16 vCPUs (AMD EPYC).", "Together these used 6.5 vCPU-minutes."]}}